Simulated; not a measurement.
{"formula": "CsSrTaS4", "space_group": "P2_1/m", "property": "orbital make-up of the electronic states", "method": {"name": "r²SCAN+rVV10, with Löwdin's projections of the states", "program": "our DFT code", "known_error": "In our tests on 61 crystals, our DFT code and VASP agreed within 0.05 eV on a centre and 1 point on a share nine times in ten, but another choice of orbitals often changes a share by 10 to 60% of itself, and typically moves a centre by 0.1 eV, or by 0.3 for an early metal's d and 0.7 for a metal's p."}, "notes": ["Our DFT code projects the states on free atoms' orbitals, made orthogonal by Löwdin's method, and our own script averages over energy, so counts and shares are approximate.", "A shell's centre is the mean energy of the middle 80% of its filled states, over all its element's atoms, and its marks are the means around their 10% and 90% points. Its count includes its share of the bonds, so a formally empty shell has one too.", "Energies are from the valence-band top, and states are counted down to −17 eV. A shell may have gaps between its marks, so its centre is a mean and needn't be a level. Weight in a distant band can pull a mark far out, and the centre too.", "The shares of the highest filled and the lowest empty state are means over any states that are degenerate with them. Those within 0.3 eV can differ, since a flatter band nearby can outweigh that state.", "The rest of the states lies in shells that aren't named, such as most elements' outer s, or in no orbital, as between the atoms. Most metals' empty p shells aren't projected on, so their neighbours' counts and shares take in part of that weight.", "The empty d shell of Sr is projected on for the shares, and not for the counts.", "The empty d shell of Cs isn't projected on, so the other atoms' shares take in part of that weight.", "The d shell of Sr is wide enough to take in part of the neighbours' states, so its weight in the filled states can be too high.", "These states are calculated without spin–orbit coupling, which would split Cs 5p and Ta 5d.", "The remaining notes are on the crystal's structure and ground state.", "The gap in r²SCAN+rVV10 is typically 20 to 30% too narrow, by our tests."], "structure": {"cell": {"a": 6.946, "b": 6.957, "c": 9.456, "beta": 108.3}, "sites": [["Cs", "2e", 0.2199, 0.25, 0.4344], ["Sr", "2e", 0.2697, 0.25, 0.9524], ["Ta", "2e", 0.7094, 0.25, 0.823], ["S", "2e", 0.9052, 0.25, 0.0643], ["S", "2e", 0.9062, 0.25, 0.6713], ["S", "4f", 0.5038, 0.006, 0.2172]], "relaxed_in": "r²SCAN+rVV10", "starting_structure": "a calculated one from the Alexandria database"}, "values": {"filled_shells": {"Cs 5p": {"electrons_per_atom": 6.0, "centre_eV": -7.17, "lower_mark_eV": -7.2, "upper_mark_eV": -7.0}, "Ta 5d": {"electrons_per_atom": 3.7, "centre_eV": null, "lower_mark_eV": null, "upper_mark_eV": -1.6}, "S 3p": {"electrons_per_atom": 4.8, "centre_eV": -1.55, "lower_mark_eV": -2.8, "upper_mark_eV": -0.4}}, "shares_within_0.3_eV_of_the_valence_band_top_percent": {"S 3p": 95, "Sr 4d": 2, "Ta 5d": 1, "the rest": 2}, "shares_within_0.3_eV_of_the_conduction_band_bottom_percent": {"Ta 5d": 57, "S 3p": 20, "Sr 4d": 10, "the rest": 14}, "shares_of_the_highest_filled_state_percent": {"S 3p": 97, "Sr 4d": 1, "the rest": 2}, "shares_of_the_lowest_empty_state_percent": {"Ta 5d": 62, "S 3p": 17, "Sr 4d": 8, "the rest": 14}}, "ground_state": {"method": "r²SCAN+rVV10", "program": "our DFT code", "energy_above_hull_meV_per_atom": 0, "magnetic_order": "none"}, "notes_on_the_results": {"notes": ["Part of Ta 5d lies far down, among the s bands, which pull its lower mark down to −8.6 eV, and can pull its centre too, which comes out at −2.59 eV, so neither is given as a value.", "The highest energy at which Cs 5p holds most of the states is −7.04 eV, and the next band begins 3.75 eV above that."]}, "run_times": {"this_property": ["Our DFT code, r²SCAN+rVV10 single point with density of states, 2 runs (14 atoms, 48 k-points, 504-point k-mesh for the density of states): 30 to 35 s each on 16 vCPUs (AMD EPYC).", "Of these, the runs added for the analysis of the shells (methods run: r²SCAN+rVV10) used 9.3 vCPU-minutes.", "Of these, the runs added for the analysis of the band edges (methods run: r²SCAN+rVV10) used 8.0 vCPU-minutes.", "A calculation may also rest on runs that weren't added for it."]}}